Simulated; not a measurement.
{"formula": "GaSiS3", "space_group": "P-31m", "property": "lattice thermal conductivity", "of": {"temperature_K": 300}, "method": {"name": "the phonons' Boltzmann equation with three-phonon, four-phonon and isotope scattering, and wave-like tunnelling between branches, on forces from r²SCAN+rVV10", "program": "The DFT code, phono3py 4.13 and FourPhonon 1.3, with our own scripts for the force constants", "known_error": "In our test of r²SCAN+rVV10 near 300 K on 14 crystals of layers or chains, and none of molecules, it was typically a factor of 1.4 from the measured value, and mostly too high."}, "notes": ["The crystal is taken as perfectly ordered, and any mixing of its elements on one kind of site, as in a solid solution, would usually lower the conductivity, and greatly if their masses differ widely.", "The conductivity is a mean over directions, for the perfect lattice as it is at 0 K, whether or not that survives to this temperature.", "The force constants were fitted to the forces in 96 randomly displaced supercells, with Born charges found by perturbation theory with r²SCAN.", "Across weak bonds the value is the least sure: in three layered crystals, other random supercells moved it by 11 to 24%, and the ratio of the best direction to the worst by up to 37%.", "The strongest bonds set the cubic forces' share, which says little of a loosely held atom.", "The carriers' medians are weighted by the heat that each mode carries, and that of the free path needn't be the product of the other two. These medians follow whichever modes still carry the heat, so more scattering can raise them.", "The carriers' speed along a direction is only its part that way, and the figures that name no direction are of the mean.", "Branches are counted from the lowest at each wavevector.", "The phonons' mesh has 1,089 wavevectors, and a listed mode's share of the heat is that of all its equivalent wavevectors together. The modes nearest Γ also stand for the longer waves that the mesh misses, so their shares, and those of the lowest frequencies, depend on the mesh.", "Tunnelling between branches is in the conductivity, and is left out of the shares of the heat and of the medians.", "Wavevectors q are in the reciprocal axes of the conventional cell.", "The remaining notes are on the crystal's structure and ground state.", "The gap in r²SCAN+rVV10 is typically 20 to 30% too narrow, by our tests."], "values": {"conductivity_W_per_m_K": 3.5, "conductivity_by_axis_W_per_m_K": {"a": 4.4, "b": 4.4, "c": 1.7}, "isotopically_pure_conductivity_W_per_m_K": 3.5, "conductivity_in_100_nm_grains_W_per_m_K": 2.4, "conductivity_by_axis_within_one_100_nm_grain_W_per_m_K": {"a": 3.1, "b": 3.1, "c": 0.82}, "frequency_below_which_heat_is_carried_in_100_nm_grains_cm-1": {"50%": 51, "90%": 163}, "percent_of_heat_by_the_lowest_three_branches_in_100_nm_grains": 75, "lattice_thermal_diffusivity_mm2_per_s": 2.0, "isochoric_heat_capacity_MJ_per_m3_K": 1.78, "heat_carriers": {"median_free_path_nm": 55, "median_speed_km_per_s": 3.1, "median_lifetime_ps": 12, "percent_of_heat_capacity_that_carries_half_the_heat": 0.63}, "heat_carriers_along_the_best_direction": {"median_speed_km_per_s": 3.1, "median_lifetime_ps": 8.6, "percent_of_heat_capacity_that_carries_half_the_heat": 0.36}, "heat_carriers_along_the_worst_direction": {"median_speed_km_per_s": 2.3, "median_lifetime_ps": 38, "percent_of_heat_capacity_that_carries_half_the_heat": 0.1}, "frequency_below_which_heat_is_carried_cm-1": {"50%": 43, "90%": 143}, "percent_of_heat_by_frequency_cm-1": {"0 to 20": 11, "20 to 40": 22, "40 to 60": 34, "60 to 80": 15, "80 to 100": 3, "100 to 120": 1, "120 to 140": 2, "140 to 160": 5, "160 to 180": 1, "180 to 200": 0, "over 200": 5}, "percent_of_heat_by_branch": {"1": 27, "2": 25, "3": 31, "4": 3, "5": 1, "6": 1, "7 to 30": 12}, "modes_that_carry_the_most_heat": [{"branch": 3, "at": "q = (1/11, 0, 1/9)", "equivalent_wavevectors": 12, "frequency_cm-1": 41, "speed_km_per_s": 6.5, "lifetime_ps": 14, "percent_of_heat": 6.9}, {"branch": 1, "at": "q = (1/11, 0, 1/9)", "equivalent_wavevectors": 12, "frequency_cm-1": 19, "speed_km_per_s": 2.7, "lifetime_ps": 78, "percent_of_heat": 6.0}, {"branch": 3, "at": "q = (1/11, 0, 0)", "equivalent_wavevectors": 6, "frequency_cm-1": 40, "speed_km_per_s": 6.7, "lifetime_ps": 16, "percent_of_heat": 4.4}, {"branch": 2, "at": "q = (1/11, 0, 1/9)", "equivalent_wavevectors": 12, "frequency_cm-1": 24, "speed_km_per_s": 3.8, "lifetime_ps": 28, "percent_of_heat": 4.4}, {"branch": 3, "at": "q = (1/11, 0, 2/9)", "equivalent_wavevectors": 12, "frequency_cm-1": 43, "speed_km_per_s": 5.9, "lifetime_ps": 13, "percent_of_heat": 4.2}, {"branch": 2, "at": "q = (1/11, 0, 4/9)", "equivalent_wavevectors": 12, "frequency_cm-1": 45, "speed_km_per_s": 5.8, "lifetime_ps": 12, "percent_of_heat": 3.5}, {"branch": 2, "at": "q = (1/11, 0, 1/3)", "equivalent_wavevectors": 12, "frequency_cm-1": 43, "speed_km_per_s": 5.0, "lifetime_ps": 14, "percent_of_heat": 2.9}, {"branch": 2, "at": "q = (1/11, 0, 0)", "equivalent_wavevectors": 6, "frequency_cm-1": 23, "speed_km_per_s": 3.9, "lifetime_ps": 29, "percent_of_heat": 2.8}], "heat_capacity_weighted_anharmonic_linewidth_percent_of_frequency": 3.5, "cubic_forces_at_classical_thermal_displacements_percent_of_harmonic": 15, "four_phonon_percent_of_heat_carrying_phonons_scattering": 7, "tunnelling_percent_of_conductivity": 7}, "structure": {"cell": {"a": 5.981, "c": 6.436}, "sites": [["Ga", "2c", "1/3", "2/3", 0], ["Si", "2e", 0, 0, 0.173], ["S", "6k", 0.3483, 0, 0.2448]], "relaxed_in": "r²SCAN+rVV10", "starting_structure": "a guess, made by putting other elements into a structure that a learned potential had relaxed, and scaling its cell"}, "ground_state": {"method": "r²SCAN+rVV10", "program": "dft", "energy_above_hull_meV_per_atom": 107, "magnetic_order": "none"}, "notes_on_the_results": {"notes": ["The conductivity would be 8% higher without four-phonon scattering, and 3% lower in the relaxation-time approximation.", "Our own correction for the longest sound waves, which phono3py's mesh samples poorly, gives 11% of the conductivity.", "The grains' walls are taken to scatter every phonon. The conductivity in grains includes 0.23 W/(m K) of tunnelling, which was calculated again with the walls' scattering added to the modes' widths. The values by axis within one grain include tunnelling.", "Tunnelling isn't calculated again for the mean values without four-phonon scattering and with one isotope of each element, but is held at 0.23 W/(m K).", "By the fitted force constants, the lowest optical mode at Γ is 80 cm⁻¹, moving the atoms mostly along c, with 91% of its kinetic energy on Ga; and the lowest mode of the waves that double the cell, at A, is 20 cm⁻¹, moving the atoms mostly perpendicular to c, with 48% of its kinetic energy on S, 38% on Ga and 14% on Si. Under 40 cm⁻¹ the fit can be off by tens of cm⁻¹, and can hide a weak instability. A mode can be low because its atoms are heavy, so these shares needn't show which atom is held most loosely.", "A separate calculation of its harmonic spectrum, by frozen waves, found no imaginary mode at its own wavevectors."]}, "run_times": {"this_property": ["Drawing of randomly displaced supercells: 1 s on 4 vCPUs (AMD EPYC).", "r²SCAN+rVV10 single point, 92 runs: from 4 s (30 atoms, 12 k-points) to 15 s (50 atoms, 18 k-points) on 16 vCPUs (AMD EPYC), summing to 12 min.", "r²SCAN+rVV10 single point, 8 runs (30 atoms): from 11 s (2×2×2 k-mesh) to 16 s (9 k-points) on 4 vCPUs (AMD EPYC), summing to 1.8 min.", "r²SCAN DFPT permittivity and Born charges with their ground state (10 atoms, 81 k-points, further k-points of its own for the field's response): 11 s on 16 vCPUs (AMD EPYC).", "phono3py and FourPhonon, phonon Boltzmann transport with three-phonon scattering and randomly sampled four-phonon processes, after a fit of force constants to given forces (10 atoms, 1,089 three-phonon q-points): 4.7 min on 16 vCPUs (AMD EPYC).", "Together these used 4.7 vCPU-hours."]}}